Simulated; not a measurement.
{"formula": "Li2O", "space_group": "Fm-3m", "property": "point defect", "of": {"defect": "interstitial Li"}, "method": {"name": "HSE06 supercell at one k-point, with the atoms held where r²SCAN left them after a search in PBEsol, and corrected for its size", "program": "VASP 6.6.1, with our DFT code for the band gap and the permittivities, and pydefect 0.10.1 for the correction", "known_error": "This sort of defect wasn't checked systematically, but donors' levels deeper than 0.1 eV were 0.3 eV from measured ones on average, and anion vacancies' 0.5 eV."}, "notes": ["Charges from +1 to −1 were calculated, in a supercell of 81 atoms whose images lie 9.7 Å apart. There, at one mean-value k-point, away from Γ, VASP relaxed three defect structures with PBEsol, and then, with r²SCAN, the best at each charge that the defect held. A relaxation stops, often at its first step in the second functional, once it is predicted to gain under 4 meV more in the first or 8 meV in the second, and that gain is counted. One that runs out of steps may have up to 50 meV left. The size correction (after Kumagai and Oba) uses a static permittivity of 7.0.", "Only the nearest neighbours are listed, so longer bonds may be left out.", "The remaining notes are on the crystal's structure and ground state.", "The gap in r²SCAN is typically 20 to 30% too narrow, by our tests."], "caution": "Some of these results are doubtful; see the notes after them.", "structure": {"cell": {"a": 4.573}, "sites": [["Li", "8c", 0.25, 0.25, 0.25], ["O", "4a", 0, 0, 0]], "relaxed_in": "r²SCAN", "starting_structure": "a measured one from the Crystallography Open Database"}, "values": {"host_band_gap_eV": 6.66, "stable_charges": [1, 0], "transition_levels": [{"charges": "+1/0", "above_valence_band_eV": 6.52, "below_conduction_band_eV": 0.14, "kind": "shallow donor"}]}, "ground_state": {"method": "r²SCAN", "program": "our DFT code", "energy_above_hull_meV_per_atom": 0, "magnetic_order": "none"}, "notes_on_the_results": {"notes": ["VASP then ran HSE06 on two of the defect's structures and on the perfect cell, with the atoms held. Those are the states that were stable in r²SCAN or might become so, and the hybrid hasn't tested any other charge. The valence-band top is the perfect cell's highest level, moved by r²SCAN's step from its k-point to the true top, and the gap of 6.7 eV is HSE06's by our DFT code.", "As the Fermi level rises through the gap, the defect's charge goes from +1 to 0. (+1/0) is shallow: no deeper state of its electron was found, and a hydrogen-like model with a calculated band mass of 0.52 free-electron masses binds it by roughly 0.14 eV. No negative state was found to be stable in the gap.", "Counting from the valence-band top, the study from r²SCAN's energies, in the same gap, has (+1/0) shallow, about 0.14 eV from the conduction-band bottom by a hydrogen-like model.", "At a charge of +1, it has 8 Li at 2.10 to 2.13 Å and 6 O at 2.17 to 2.22 Å.", "In HSE06 some of the charge is in a band at a charge of 0, so that state is left out.", "These further numbers aren't settled. A state at a charge of 0 isn't counted, since some of the charge is in a band. If it is counted, then by HSE06's own states, at +1 and 0, (+1/0) lies 0.01 eV below the conduction-band bottom. The energy of so spread an electron depends on the cell. At its one k-point, the perfect crystal's lowest empty level lies 0.62 eV above the conduction-band bottom, and the electron gains up to 0.20 eV by exchange with itself.", "A shallow level's depth isn't the hybrid's own, since the model takes its mass and permittivity from the study in r²SCAN. HSE06 often makes so wide a gap too narrow, by a few tenths of an eV or, in the widest, by over 2 eV, so levels may lie further from one edge or both than is given, and one just inside the true gap may be missed."]}, "run_times": {"this_property": ["Our DFT code, r²SCAN single point (3 atoms, 7×7×7 k-mesh): 1 s on 4 vCPUs (AMD EPYC).", "Our DFT code, HSE06 single point with band energies (3 atoms, 6×6×6 k-mesh, bands at 1 k-point): 3 s on 16 vCPUs (Intel Xeon).", "Our DFT code, r²SCAN single point with band energies (3 atoms, 9×9×9 k-mesh, bands at 4 k-points): 1 s on 4 vCPUs (AMD EPYC).", "Our DFT code, r²SCAN DFPT Γ-point phonons, permittivity and Born charges with their ground state (3 atoms, 7×7×7 k-mesh): 3 s on 4 vCPUs (AMD EPYC).", "pydefect, finite-size charge corrections, 4 runs: 2 to 3 s each on 4 vCPUs, summing to 9 s.", "Its runs, timed or not, include those on the perfect crystal, and the semilocal search for the defect's structures."]}}